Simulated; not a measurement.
{"formula": "Mg2Cd3TeS4", "space_group": "I-4m2", "property": "surface energy and band edges", "of": {"face": "(1 0 0)", "termination": "Mg2Cd3TeS4, with Mg2Cd3TeS4 at 2.11 Å beneath it as cut"}, "method": {"name": "r²SCAN+rVV10 on a slab, with HSE06 for the band edges that are marked so", "program": "dft", "known_error": "In our tests on ten faces, ionisation energies were on average 0.4 eV off in HSE06 and 0.8 in r²SCAN, and up to 1.1 and 1.7 too low (MgO), and seven faces' affinities 0.3 and 0.4 eV off on average, and up to 0.9 and 1.2; the surface energy is untested."}, "notes": ["The band edges are the crystal's own, and leave out the face's states in the gap.", "The cut breaks 3.3 Cd–S (2.55 Å), 3.3 Mg–S (2.46 Å) and 1.6 Cd–Te (2.77 Å) bonds per nm², for the two new faces together.", "The slab is bare and stoichiometric. A learned potential (PET-OMat) chose its cut and starting positions, from which r²SCAN+rVV10 relaxed it, with its middle held. A reconstruction may have been missed.", "The values leave out spin–orbit coupling.", "The remaining notes are on the crystal's structure and ground state.", "The gap in r²SCAN+rVV10 is typically 20 to 30% too narrow, by our tests."], "structure": {"cell": {"a": 4.211, "c": 28.906}, "sites": [["Mg", "4e", 0, 0, 0.4066], ["Cd", "2a", 0, 0, 0], ["Cd", "4e", 0, 0, 0.1875], ["Te", "2c", 0, 0.5, 0.25], ["S", "4f", 0, 0.5, 0.0495], ["S", "4f", 0, 0.5, 0.6375]], "relaxed_in": "r²SCAN+rVV10", "starting_structure": "a calculated one, made by putting other elements into a structure from the Materials Project or the Crystallography Open Database and relaxing it with the learned potential PET-OMat", "slab": {"atoms": 80, "thickness_A": 16.8, "surface_cell": {"a": 4.21, "b": 28.91, "gamma": 90.0}}}, "values": {"surface_energy_J_per_m2": 0.56, "ionisation_energy_eV": 5.48, "electron_affinity_eV": 4.14, "ionisation_energy_hse06_eV": 5.72, "electron_affinity_hse06_eV": 3.94, "gap_at_face_eV": 1.22, "filled_surface_states_above_valence_top_eV": 0.12, "tensile_surface_stress_averaged_over_directions_N_per_m": 0.1, "outer_atoms_move_out_from_slab_middle_A": {"Cd": {"least": -0.57, "greatest": -0.28}, "S": {"least": -0.05, "greatest": 0.07}, "Mg": -0.42, "Te": 0.53}}, "ground_state": {"method": "r²SCAN+rVV10", "program": "dft", "energy_above_hull_meV_per_atom": 51, "magnetic_order": "none"}, "run_times": {"this_property": ["The learned potential PET-OMat, first guess at the structure, which DFT may not use (10 atoms): 9 s on 4 vCPUs (AMD EPYC).", "The learned potential PET-OMat, screening and relaxations of candidate slabs, 4 runs (at most 128 atoms): from 29 s (1 face) to 7.7 min (14 faces) on 16 vCPUs, summing to 10 min.", "r²SCAN+rVV10 relaxation in a fixed cell (50 atoms, 3 k-points, cell with vacuum, 5 steps): 5 s on one H100 GPU.", "r²SCAN+rVV10 relaxation in a fixed cell, 5 runs (cell with vacuum): from 17 s (40 atoms, 9 k-points, 4 steps) to 83 s (80 atoms, 4 k-points, 5 steps) on 16 vCPUs (AMD EPYC), summing to 3.5 min.", "r²SCAN+rVV10 single point, 9 runs: from 7 s (10 atoms, 48 k-points) to 3.4 min (80 atoms, 4 k-points, cell with vacuum) on 4 vCPUs, summing to 10 min.", "r²SCAN+rVV10 single point, 9 runs: from 17 s (20 atoms, 75 k-points) to 57 s (80 atoms, 5 k-points, cell with vacuum) on 16 vCPUs, summing to 5.0 min.", "r²SCAN+rVV10 single point, 4 runs: from 6 s (20 atoms, 500 k-points) to 8 s (50 atoms, 52 k-points, cell with vacuum) on one H100 GPU, summing to 27 s.", "r²SCAN+rVV10 single point with band energies, 3 runs (cell with vacuum): from 79 s (40 atoms, 25 k-points, bands at 28 k-points) to 4.7 min (80 atoms, 5 k-points, bands at 15 k-points) on 16 vCPUs (AMD EPYC), summing to 9.1 min.", "r²SCAN+rVV10 single point with band energies, 2 runs (10 atoms, bands at 1 k-point): 7 s (25 k-points) and 16 s (81 k-points) on 4 vCPUs.", "HSE06 single point with band energies (10 atoms, 81 k-points, bands at 1 k-point): 59 s on 16 vCPUs (AMD EPYC).", "HSE06 single point (50 atoms, 3 k-points, cell with vacuum): 16 min on 32 vCPUs (AMD EPYC).", "HSE06 single point, 2 runs (cell with vacuum): 3.6 min (20 atoms, 9 k-points) and 25 min (50 atoms, 3 k-points) on 16 vCPUs (AMD EPYC).", "Together these used 25 vCPU-hours and 33 s of an H100.", "These runs were for 6 cuts of its faces together."]}}